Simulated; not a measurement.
{"formula": "MoP4O12", "space_group": "P-1", "property": "magnetic ground state among collinear orders", "method": {"name": "r²SCAN+U (U = 2.7 eV on Mo)", "program": "dft", "known_error": "On oxides and halides with a U in our tests, it told rightly whether a magnet has a net moment or is an antiferromagnet in 158 of 184, missed measured ordered moments by 0.3 μB on average, and gave an order to 10 of 11 that really have none. Its competing phases and elements may have used one too. Put on one zero, their energies agreed within 0.13 meV per atom in nine of ten, but about one magnetic run in fifty ended in another state."}, "notes": ["The moments are spins alone, and a site's is that within a sphere whose radius is about 0.4 of its atom's shortest bond. That holds only a third to three quarters of a 4d or 5d ion's spin.", "The gap in r²SCAN+U may be too narrow, but a U on Mo or W can also open a gap in a crystal that is really a metal.", "With a U, an order of the d orbitals can distort a crystal far more than it really does."], "caution": "Some of these results are doubtful; see the notes after them.", "values": {"magnetic_order": "antiferromagnetic", "kind_of_order_is_decided_in_this_method": true, "net_moment_μB_per_formula_unit": 0.0, "site_moments_μB": {"Mo": [1.12, -1.12]}, "list_of_orders": [{"order": "the ground state's order (spins opposed in all of the Mo–Mo pairs at 5.20 Å, all at 5.23 Å, all at 6.40 Å and all at 6.44 Å)", "energy_meV_per_magnetic_atom": -1.6}, {"order": "spins opposed in all of the Mo–Mo pairs at 5.20 Å, all at 5.23 Å, all at 6.40 Å and none at 6.44 Å", "energy_meV_per_magnetic_atom": -1.6}, {"order": "spins opposed in all of the Mo–Mo pairs at 5.20 Å, all at 5.23 Å, none at 6.40 Å and all at 6.44 Å", "energy_meV_per_magnetic_atom": -1.5}, {"order": "spins opposed in all of the Mo–Mo pairs at 5.20 Å, all at 5.23 Å, none at 6.40 Å and none at 6.44 Å", "energy_meV_per_magnetic_atom": -1.5}, {"order": "parallel spins", "energy_meV_per_magnetic_atom": 0}]}, "structure": {"cell": {"a": 7.295, "b": 7.393, "c": 9.691, "alpha": 107.51, "beta": 99.79, "gamma": 111.21}, "sites": [["Mo", "2i", 0.0571, 0.3028, 0.2497], ["P", "2i", 0.2615, 0.7868, 0.5242], ["P", "2i", 0.2639, 0.2342, 0.9707], ["P", "2i", 0.2799, 0.0045, 0.3145], ["P", "2i", 0.3105, 0.534, 0.8154], ["O", "2i", 0.0956, 0.7378, 0.598], ["O", "2i", 0.1362, 0.5955, 0.8315], ["O", "2i", 0.1517, 0.0007, 0.9033], ["O", "2i", 0.1704, 0.8227, 0.1702], ["O", "2i", 0.2092, 0.3521, 0.1014], ["O", "2i", 0.242, 0.1999, 0.3397], ["O", "2i", 0.2451, 0.9586, 0.4626], ["O", "2i", 0.2487, 0.3169, 0.8401], ["O", "2i", 0.2603, 0.6089, 0.3998], ["O", "2i", 0.3676, 0.5133, 0.6769], ["O", "2i", 0.4753, 0.9169, 0.6546], ["O", "2i", 0.4961, 0.702, 0.9707]], "relaxed_in": "r²SCAN+U (U = 2.7 eV on Mo)", "starting_structure": "a calculated one from the Alexandria database"}, "ground_state": {"method": "r²SCAN+U", "program": "dft", "energy_above_hull_meV_per_atom": 17}, "notes_on_the_results": {"notes": ["By their coarse meshes of k-points, the list's energies can be several meV off.", "The crystal's relaxation began in space group C2/c with 34 atoms in the primitive cell, and didn't keep that symmetry.", "Another structure of this formula, one from the Materials Project in space group C2/c, lies 6 meV per atom below the crystal.", "Spins are opposed in all of the Mo–Mo pairs at 5.20 Å and in all at 5.23 Å. The spins form alternating (001) layers, 4.4 Å apart.", "This is the lowest state found from 17 collinear starts. The list's distances and energies, per Mo, are from rougher runs with fewer k-points, on the structure relaxed from parallel spins. With the two compared states relaxed and with the full k-points, this state lies 1.6 meV per Mo below parallel spins. The list leaves out further states, from −1.1 up.", "The electrons with a U may settle in several states, and this is the lowest that a search found in this cell. The orbitals with a U have less symmetry than the starting structure, and the atoms were free to follow."]}}